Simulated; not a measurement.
{"formula": "Ca2CoIr3Ge4", "space_group": "P-4m2", "property": "orbital make-up of the electronic states", "method": {"name": "r²SCAN, with Löwdin's projections of the states", "program": "our DFT code", "known_error": "In our tests on 61 crystals, our DFT code and VASP agreed within 0.05 eV on a centre and 1 point on a share nine times in ten, but another choice of orbitals often changes a share by 10 to 60% of itself, and typically moves a centre by 0.1 eV, or by 0.3 for an early metal's d and 0.7 for a metal's p."}, "notes": ["Our DFT code projects the states on free atoms' orbitals, made orthogonal by Löwdin's method, and our own script averages over energy, so counts and shares are approximate.", "A shell's centre is the mean energy of the middle 80% of its filled states, over all its element's atoms, and its marks are the means around their 10% and 90% points. Its count includes its share of the bonds, so a formally empty shell has one too.", "Energies are from the Fermi level, and states are counted down to −12 eV, or −17 for Ge 4s and Ge 4p. A shell may have gaps between its marks, so its centre is a mean and needn't be a level. Weight in a distant band can pull a mark far out, and the centre too.", "Densities of states are of both spins, and are converged to about 5%, except beside narrow peaks and in dips. Those at the Fermi level are averaged over about 0.1 eV, so beside a steep edge they take in its tail.", "The rest of the states lies in shells that aren't named, such as most elements' outer s, or in no orbital, as between the atoms. Most metals' empty p shells aren't projected on, so their neighbours' counts and shares take in part of that weight.", "The empty d shell of Ca is projected on for the shares, and not for the counts.", "The d shell of Ca is wide enough to take in part of the neighbours' states, so its weight at the Fermi level can be too high.", "These states are calculated without spin–orbit coupling, which would split Ir 5d.", "The remaining notes are on the crystal's structure and ground state.", "r²SCAN puts the magnetic metals Cr, Fe and Co too low in energy beside many of their compounds, so one that has been made can seem unstable, most of all where that element is among its competing phases."], "caution": "The crystal's structure or ground state is in some doubt; see the notes after the results.", "values": {"filled_shells": {"Co 3d": {"electrons_per_atom": 8.0, "centre_eV": -1.59, "lower_mark_eV": -3.3, "upper_mark_eV": -0.7}, "Ir 5d": {"electrons_per_atom": 8.2, "centre_eV": -3.14, "lower_mark_eV": -5.4, "upper_mark_eV": -1.3}, "Ge 4s": {"electrons_per_atom": 1.5, "centre_eV": -9.47, "lower_mark_eV": -11.3, "upper_mark_eV": -4.1}, "Ge 4p": {"electrons_per_atom": 3.0, "centre_eV": -4.01, "lower_mark_eV": -6.7, "upper_mark_eV": -1.0}}, "states_at_the_fermi_level_per_eV_per_atom": 0.43, "mean_states_per_eV_per_atom_in_ranges_from_the_fermi_level": {"−1.5 to 0 eV": 0.63, "−0.3 to 0 eV": 0.44, "0 to 0.3 eV": 0.53, "0 to 1.5 eV": 0.5}, "shares_at_the_fermi_level_percent": {"Ir 5d": 31, "Ge 4p": 29, "Co 3d": 14, "Ca 3d": 13, "Ge 4s": 4, "the rest": 9}, "states_at_the_fermi_level_per_eV_per_atom_of_its_element": {"Ca 3d": 0.28, "Co 3d": 0.59, "Ir 5d": 0.44, "Ge 4s": 0.046, "Ge 4p": 0.31}}, "structure": {"cell": {"a": 4.148, "c": 10.222}, "sites": [["Ca", "2g", 0, 0.5, 0.2451], ["Co", "1a", 0, 0, 0], ["Ir", "1b", 0.5, 0.5, 0], ["Ir", "2g", 0, 0.5, 0.6319], ["Ge", "1c", 0.5, 0.5, 0.5], ["Ge", "1d", 0, 0, 0.5], ["Ge", "2g", 0, 0.5, 0.8755]], "relaxed_in": "r²SCAN", "starting_structure": "a calculated one from the Alexandria database"}, "ground_state": {"method": "r²SCAN", "program": "our DFT code", "energy_above_hull_meV_per_atom": 68, "magnetic_order": "antiferromagnetic"}, "notes_on_the_results": {"notes": ["Within 1.5 eV of the Fermi level the density of states, per eV and atom and averaged over about 0.1 eV, is highest (0.96) at the lower end of that range. Within 1.5 eV of the Fermi level it is lowest (0.37) at the upper end of that range.", "The remaining notes are on the crystal's structure and ground state.", "Only some starts reach its moments, and DFT often gives such a metal moments that the real one lacks, so this one's may not be real.", "In its magnetic order, a distortion strains the crystal by up to 0.3% and shifts atoms by up to 0.01 Å, which is averaged out in the structure that is given."]}, "run_times": {"this_property": ["Our DFT code, r²SCAN single point with density of states, 2 runs (20 atoms, 180 k-points, 896-point k-mesh for the density of states, spin-polarised): 3.9 to 4.0 min each on 16 vCPUs (AMD EPYC).", "Of these, the runs added for the analysis of the shells (methods run: r²SCAN) used 65 vCPU-minutes.", "Of these, the runs added for the analysis of the Fermi level (methods run: r²SCAN) used 62 vCPU-minutes.", "A calculation may also rest on runs that weren't added for it."]}}